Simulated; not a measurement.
{"formula": "In4Ti3Br12", "space_group": "Cm", "property": "relaxed structure and formation energy", "method": {"name": "r²SCAN+U+rVV10 (U = 1.4 eV on Ti)", "program": "dft", "known_error": "On oxides and halides with a U in our tests, it missed measured formation enthalpies by 0.03 eV per atom and volumes by 2% on average. Its competing phases and elements may have used any of our builds. Put on one zero, their energies agreed within 0.13 meV per atom in nine of ten, but about one magnetic run in fifty ended in another state."}, "notes": ["A learned potential took the relaxation's first steps, and DFT finished it. No distortion of lower symmetry was looked for, except any that an order of spins or orbitals brings, so the crystal may be unstable against one.", "The hull is built from a list of measured and predicted phases of these elements, in the same method. Most of those were relaxed by a learned potential and then loosely by DFT, which in a few left the potential's cell as it was.", "The energies of the metals with a U, and of O₂, F₂ and Cl₂, each have a shift that is fitted to measured formation enthalpies.", "A label such as In1 counts that element's sites, in the structure's order.", "The formation energy is relative to fcc In, Ti's fitted energy and solid Br₂.", "Our list of phases has no other structure of this formula, so none was compared.", "Its gap is called direct or indirect in the zone of the magnetic cell, which is twice as large as the crystal's primitive cell and folds its bands.", "In our tests on five chlorides and bromides, the gap in r²SCAN with a U was up to 1.5 eV too narrow.", "r²SCAN+U+rVV10 can choose the wrong magnetic order, or give one to a crystal that really has none.", "With a U, an order of the d orbitals can distort a crystal far more than it really does."], "caution": "Some of these results are doubtful; see the notes after them.", "structure": {"cell": {"a": 12.755, "b": 7.373, "c": 13.015, "beta": 107.67}, "sites": [["In", "2a", 0, 0, 0], ["In", "2a", 0.1678, 0, 0.592], ["In", "2a", 0.3661, 0, 0.2168], ["In", "2a", 0.5978, 0, 0.8242], ["Ti", "2a", 0.6683, 0, 0.1543], ["Ti", "2a", 0.7545, 0, 0.4025], ["Ti", "2a", 0.8483, 0, 0.6638], ["Br", "2a", 0.0516, 0, 0.7786], ["Br", "2a", 0.4691, 0, 0.0314], ["Br", "2a", 0.6409, 0, 0.5419], ["Br", "2a", 0.8754, 0, 0.2713], ["Br", "4b", 0.128, 0.2511, 0.2809], ["Br", "4b", 0.2121, 0.2516, 0.0292], ["Br", "4b", 0.3056, 0.252, 0.7807], ["Br", "4b", 0.3851, 0.2557, 0.5334]], "relaxed_in": "r²SCAN+U+rVV10 (U = 1.4 eV on Ti)", "before_relaxation": {"source": "a calculated one from the Materials Cloud three-dimensional crystals database, as copied in the data set Massive Atomic Diversity", "space_group": "R-3m", "cell": {"a": 7.32, "c": 35.568}, "sites": [["In", "6c", 0, 0, 0.1921], ["In", "6c", 0, 0, 0.3954], ["Ti", "3a", 0, 0, 0], ["Ti", "6c", 0, 0, 0.0796], ["Br", "18h", 0.1616, 0.8384, 0.1233], ["Br", "18h", 0.1652, 0.8348, 0.707]]}}, "values": {"formation_energy_eV_per_atom": -1.143, "energy_above_hull_meV_per_atom": 3, "band_gap_eV": 1.15, "gap_is_direct": false, "least_direct_gap_eV": 1.22, "density_g_per_cm3": 4.45, "volume_Å3_per_atom": 30.69, "magnetic_order": "antiferromagnetic", "kind_of_order_is_decided_in_this_method": false, "net_moment_μB_per_formula_unit": 0.0, "dimensions_of_bonding": 3, "is_polar": true, "nearest_neighbours_Å": {"Ti–Br": 2.54, "In–Br": 3.08}, "neighbours": {"In1 and In2": "7 Br (3 at 3.14 to 3.21 and 4 at 3.62 to 3.74 Å) [2 more Br at 3.89 to 3.98 Å]", "In3": "9 Br (3 at 3.08 to 3.22 and 6 at 3.68 to 3.86 Å) [3 more Br at 4.47 to 4.60 Å]", "In4": "7 Br at 3.20 to 3.75 Å [1 more Br at 3.88 Å]", "Ti1 and Ti3": "6 Br at 2.54 to 2.64 Å and 1 Ti at 3.08 to 3.25 Å [TiBr₆ octahedron]", "Ti2": "6 Br (3 at 2.63, 1 at 2.64 and 2 at 2.68 Å) and 2 Ti at 3.08 and 3.25 Å [TiBr₆ octahedron, angles 84 to 94°]", "Br1": "1 Ti at 2.57 Å and 4 In (1 at 3.14, 1 at 3.21 and 2 at 3.75 Å)", "Br2": "1 Ti at 2.56 Å and 4 In (1 at 3.08, 1 at 3.56 and 2 at 3.74 Å)", "Br3": "2 Ti at 2.64 Å (76° apart) and 2 In at 3.74 Å", "Br4": "2 Ti at 2.62 and 2.63 Å (72° apart)", "Br5 and Br8": "2 Ti at 2.61 to 2.68 Å (72 to 76° apart) and 1 In at 3.62 to 3.68 Å", "Br6": "1 Ti at 2.62 Å and 3 In (1 at 3.20, 1 at 3.21 and 1 at 3.22 Å)", "Br7": "1 Ti at 2.54 Å and 3 In (1 at 3.15, 1 at 3.41 and 1 at 3.65 Å)"}, "lowest_mixture_of_other_formulas": [{"formula": "InBr", "space_group": "Cmcm", "share_of_atoms": 0.421, "formation_energy_eV_per_atom": -0.741, "structure_is_from": "the Materials Project"}, {"formula": "TiBr3", "space_group": "P-1", "share_of_atoms": 0.421, "formation_energy_eV_per_atom": -1.432, "structure_is_from": "the Materials Project"}, {"formula": "TiBr2", "space_group": "P-3m1", "share_of_atoms": 0.158, "formation_energy_eV_per_atom": -1.465, "structure_is_from": "the Materials Project"}], "energy_above_that_mixture_meV_per_atom": 3}, "notes_on_the_results": {"notes": ["The crystal's relaxation began in space group R-3m with 19 atoms in the primitive cell, and didn't keep that symmetry.", "Through its 7 to 9 Br, each In shares faces with 0 to 2 In and 1 to 3 Ti, edges with 1 to 3 In and 1 to 3 Ti, and corners with 5 to 11 In and 0 to 2 Ti. Through its 6 Br, Ti1 shares faces with 4 In and 1 Ti, and edges with 2 In. Through its 6 Br, Ti2 shares faces with 2 Ti, and edges with 5 In. Through its 6 Br, Ti3 shares faces with 3 In and 1 Ti, an edge with 1 In, and corners with 3 In.", "The magnetic order is undecided, since the lowest states are too close to rank with confidence.", "The gap depends on the order: in r²SCAN+U+rVV10 and on the same k-points, another state, with a net moment of 2.0 μB per formula unit, has a gap that is 0.12 eV narrower.", "Occupations of the d shells' natural orbitals, out of 1 for each spin, with U = 1.4 eV on Ti: Ti2, majority 0.99, 0.71, 0.20, 0.18, 0.07 and minority 0.17, 0.16, 0.06, 0.05, 0.04; Ti1, majority 0.99, 0.38, 0.25, 0.22, 0.09 and minority 0.22, 0.20, 0.07 × 2, 0.05; Ti3, majority 0.98, 0.29, 0.26, 0.11, 0.10 and minority 0.25, 0.24, 0.10, 0.09, 0.07.", "The electrons with a U may settle in several states, and this is the lowest that a search found in this cell. The orbitals with a U have less symmetry than the starting structure, and the atoms were free to follow."]}, "run_times": {"relaxation_and_ground_state": ["r²SCAN+U+rVV10 single point, 3 runs (19 atoms, 25 k-points, spin-polarised): 17 s to 2.1 min each on 4 vCPUs (AMD EPYC), summing to 4.3 min.", "r²SCAN+U+rVV10 single point, 31 runs: from 11 s (19 atoms, 18 k-points, spin-polarised) to 47 s (38 atoms, 32 k-points, spin-polarised, light settings) on 16 vCPUs (AMD EPYC), summing to 12 min.", "r²SCAN+U+rVV10 search for the lowest filling of the orbitals, 4 runs (spin-polarised, light settings): from 1.8 min (38 atoms, 2 k-points) to 20 min (19 atoms, 4 k-points) on 4 vCPUs (AMD EPYC), summing to 36 min.", "r²SCAN+U+rVV10 single point, 3 runs (19 atoms, 25 k-points, spin-polarised): 2.2 to 3.8 min each on 4 vCPUs (AMD EPYC), summing to 8.4 min.", "r²SCAN+U+rVV10 relaxation, 12 runs (spin-polarised): from 21 s (19 atoms, 72 k-points, 2 steps) to 5.8 min (38 atoms, 12 k-points, 16 steps) on 16 vCPUs (AMD EPYC), summing to 25 min.", "r²SCAN+U+rVV10 single point with band energies, 2 runs (38 atoms, 54 k-points, spin-polarised): 92 s (bands at 22 k-points) and 2.2 min (bands at 57 k-points) on 16 vCPUs (AMD EPYC).", "Together these used 14 vCPU-hours."]}}